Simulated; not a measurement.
{"property": "capture of carriers at a defect's level", "host": "Hf₀.₅Zr₀.₅O₂ in hafnia's polar orthorhombic form, with Hf and Zr in alternate (001) planes", "formula": "HfZrO4", "space_group": "Pc", "defect": "Ag on a site of Hf", "symbol": "Ag_Hf", "level": "(0/-1)", "series": ["Capture at the levels of Ag_Hf in Hf₀.₅Zr₀.₅O₂ in hafnia's polar orthorhombic form, with Hf and Zr in alternate (001) planes", "Capture at the (0/-1) level of Ag_Hf in Hf₀.₅Zr₀.₅O₂ in hafnia's polar orthorhombic form, with Hf and Zr in alternate (001) planes, alone and with a neighbouring defect", "Capture at the (0/-1) level of defects on a site of Hf in Hf₀.₅Zr₀.₅O₂ in hafnia's polar orthorhombic form, with Hf and Zr in alternate (001) planes", "Capture at the (0/-1) level of Ag on a cation's site, in several hosts"], "method": "Every value is calculated by DFT, and not measured, in our plane-wave PAW DFT code. Each is under its method's name: the screened hybrid HSE06; DD-r²SCAN, which is r²SCAN with a share of 1/ε∞ = 0.205 of unscreened exact exchange; the middle-range hybrid HISS; or plain r²SCAN, whose gap is too narrow. The cell has 144 sites, on r²SCAN's lattice, with one mean-value k-point and smooth cutoffs centred on 510 eV (HSE06 and HISS) and 540 eV (DD-r²SCAN and r²SCAN). Each charge's start came from a search of many sites, shapes and spins in r²SCAN and HSE06. HSE06 relaxed those starts. To find two states that a downhill path joins, one charge's structure is then given the other charge and relaxed. Each method relaxed both states at those spins, and followed each along the line through the minima, with closed shells kept unpolarised. Lower electronic states were searched for at both minima's structures, and not at the other points. The points take a looser SCF tolerance than the default, which moved a test's energy by under 0.2 meV. Where the carrier leaves its orbital on the defect, the difference of the two curves is extended as a straight line. Levels have Kumagai and Oba's correction (Phys. Rev. B 89, 195205), and count from that method's own band edges. The ions beyond the cell are added, as a second vibration that a point charge displaces, to the relaxation energies, Huang–Rhys factors, light, barriers and cross-sections. Cross-sections follow Alkauskas, Yan and Van de Walle (Phys. Rev. B 90, 075202), on each method's anharmonic curves. All take HSE06's electron–phonon coupling with the bands within 26 meV of the edge, uncorrected for the cell's charge, and a point charge's Sommerfeld factor at HSE06's harmonic mean mass. That analysis is by our own code. There is no spin–orbit coupling, dispersion term, vibrational entropy or narrowing of the gap by vibrations.", "lab_check": {"result": "This kind missed most of the marks that were set before it was compared with measurements. Only its levels passed. The figures are HSE06's, mostly for Si, Ge and GaN, and no gate oxide or silicon nitride was checked.", "levels": "Passed in HSE06 and DD-r²SCAN, and missed in the other two. 55 of 57 were found, and missed by 0.13 eV on average (10% of the gap), and by up to 0.67. DD-r²SCAN's missed by 0.13, HISS's by 0.18 and r²SCAN's by 0.28. Differences within a host missed by 0.14 eV, which is 90% of their mean size, though those over 0.2 eV had the right sign in 93% of pairs. The only three in oxides (Ga₂O₃ and ZnO) were all about 0.4 eV too shallow (34 to 71% of their depth). HSE06's gaps of GaN and AlN are 8% too narrow, and the other hybrids' 5 to 16% too wide. Oxides' gaps may be further off.", "relaxation_energies": "Missed. 20 were too large by 0.17 eV on average (53% of the measured mean), as an offset and not a factor, and the other hybrids' were larger still. In GaN about 0.07 eV of that comes from how the measured ones are defined. Changes within a host were good to 28%, and those over 0.1 eV had the right sign in 96% of pairs. Ten phonon energies were 37% too low, largely as they leave out the ions beyond the cell.", "light": "Missed. All 16 energies were too low, by 0.45 eV on average (17%; DD-r²SCAN's missed by 12% and HISS's by 11%) and by up to 1.3 in ZnO, though changes over 0.2 eV within a host all had the right sign. Ten widths in GaN were within 11% on average, but their order was unreliable.", "cross_sections": "Missed badly. 30 of 44 got a value. The 16 that release under three times their relaxation energy were off by a median factor of 10, and by up to 10⁵. The other 14 were off by a median factor of about 6,000, and by up to 10¹⁰ or more, nearly all too low, as were all 7 at attractive centres.", "barriers": "Missed. The cross-sections' own had a value for only 11, which missed by 0.02 eV on average, or as much as their size. Of the 16 classical barriers on the curves, 8 were under 0.1 eV, and the rest were 0.12 to 2.3 eV. So a high barrier or a small cross-section here doesn't show that the real capture is slow."}, "known_error": "A random sample, of 69 levels of 25 defects, was repeated in HSE06 in a cell about twice as large, at one k-point. In gaps over 2 eV the levels moved by 0.3% of the gap on average, the relaxation energies by 1.5% of their mean and the barriers by 5% of theirs. In narrower gaps those were 1.3%, 7% and 27%, the last mostly in a few cases. Cross-sections typically moved under twofold, but at worst by over 10⁵ (in Ge). By the later, fuller set of those repeats, about one in nine distances between the minima, and one in seven Huang–Rhys factors, moved by 10% or more. Searching 26 crossings in all coordinates changed their barriers by about 20% of their mean, and lowered 5 by over 0.1 eV. In a small cell, VASP's HSE06 repeated 172 sums of the two relaxation energies to 0.3% of their mean in the wider gaps, and to 0.5% in the narrower. In one more it ended in another electronic state, and was 55% higher. A barrier that rests on an extended curve is rough. Searching 47 defects again, with three times the random moves, found a state that was over 0.1 eV lower at 5 of their 154 stable charges (3%), all in oxides.", "definitions": "Q is the mass-weighted distance along the straight line from the higher charge's minimum (x = 0) to the lower's (x = 1). A charge's relaxation energy is its energy at the other's structure above its own minimum. Its phonon energy is from the cell's curvature along Q about that minimum, and its Huang–Rhys factor counts the phonons in its relaxation. A barrier on the curves is the least classical energy at which the two states meet, with the carrier at its band's edge. Tunnelling or a crossing off the line can make a real activation energy far lower, and a repulsive centre's field adds to it. Marcus's is (released − λ)²/4λ, for the mean relaxation energy λ, where the two are within twofold. A capture is inverted if it releases more than the final charge's relaxation energy. Light's energies are vertical ones, between the level and that band's edge. They're given where they lie in the gap and both charges keep the carrier on the defect, and don't show that it glows. A width is at half height, for a Gaussian. It takes one vibration along the line for all those in the cell, and so is narrower than they would give wherever soft and stiff ones both take part. A cross-section is for direct capture by many phonons alone, into one final structure, and is the coefficient over √(3kT/m), with the density-of-states mass. It leaves out capture through excited or hydrogen-like states, other vibrations, Auger capture and light, so a real one can be far larger. The carrier is taken to be in its band, though many oxides trap holes by themselves. A host's atom between the sites, with an empty site beside it, has sometimes just swung aside by about 1 Å, with its bonds whole. A small v is a vacancy.", "notes_with_values_in_HSE06_unless_they_name_another_method": ["In this host HSE06 traps a hole with no defect, about 0.35 eV from its band's edge. So a defect binds one only by as much as its level is deeper than that.", "Some of these results are doubtful; see the notes after them."], "band_gap_eV": {"HSE06": 5.62, "DD-r²SCAN": 6.33, "HISS": 6.49, "r²SCAN": 4.47}, "level_above_valence_band_eV": {"HSE06": 1.16, "DD-r²SCAN": 1.51, "HISS": 1.59, "r²SCAN": 0.61}, "distance_between_the_minima_u½Å": {"HSE06": 2.4, "DD-r²SCAN": 2.34, "HISS": 2.41, "r²SCAN": 2.14}, "longest_move_of_an_atom_Å": {"HSE06": 0.23, "DD-r²SCAN": 0.23, "HISS": 0.23, "r²SCAN": 0.23}, "part_of_each_relaxation_energy_from_ions_beyond_the_cell_eV": 0.29, "states": [{"charge": 0, "net_spin_μB": 1, "structure_in_HSE06": "One Ag lies on a 7-fold site of Hf, with 5 O at 1.99 to 2.53 Å. Of the host's other atoms, these have drawn together: O–Hf from 3.44 to 2.69 Å.", "relaxation_energy_eV": {"HSE06": 0.94, "DD-r²SCAN": 0.99, "HISS": 1.14, "r²SCAN": 0.69}, "phonon_energy_meV": {"HSE06": 34, "DD-r²SCAN": 35, "HISS": 37, "r²SCAN": 30}, "Huang_Rhys_factor": {"HSE06": 22.0, "DD-r²SCAN": 23.0, "HISS": 26.0, "r²SCAN": 17.0}}, {"charge": -1, "net_spin_μB": 0, "structure_in_HSE06": "One Ag lies on a 7-fold site of Hf, with 6 O at 2.00 to 2.59 Å. Of the host's other atoms, these have drawn together: O–Hf from 3.44 to 2.87 Å.", "relaxation_energy_eV": {"HSE06": 1.36, "DD-r²SCAN": 1.32, "HISS": 1.45, "r²SCAN": 0.82}, "phonon_energy_meV": {"HSE06": 39, "DD-r²SCAN": 40, "HISS": 41, "r²SCAN": 30}, "Huang_Rhys_factor": {"HSE06": 31.0, "DD-r²SCAN": 30.0, "HISS": 32.0, "r²SCAN": 21.0}}], "electron_capture": {"reaction": "Ag_Hf(0) + e⁻ → Ag_Hf(-1)", "centre": "neutral", "energy_released_eV": {"HSE06": 4.46, "DD-r²SCAN": 4.82, "HISS": 4.9, "r²SCAN": 3.86}, "barrier_rests_on_an_extended_curve_in": "HSE06, DD-r²SCAN, HISS and r²SCAN", "barrier_on_the_curves_eV": {"r²SCAN": "over 2.5"}, "Marcus's_barrier_eV": {"HSE06": 2.39, "DD-r²SCAN": "over 2.5", "HISS": "over 2.5", "r²SCAN": "over 2.5"}, "emitted_light_eV": {"HSE06": 3.1, "DD-r²SCAN": 3.49, "HISS": 3.45, "r²SCAN": 3.04}, "its_width_at_0_K_eV": {"HSE06": 0.64, "DD-r²SCAN": 0.63, "HISS": 0.65, "r²SCAN": 0.48}, "absorbed_light_that_frees_the_carrier_eV": {"HSE06": 5.4, "DD-r²SCAN": 5.81, "HISS": 6.04}, "doubts_on_the_cross_section": "In HSE06 the capture releases over three times its relaxation energy, where one vibration gives far too little, and other routes usually take over.", "direct_multiphonon_cross_section_at_300_K_cm²": {"HSE06": "under 1e-24", "DD-r²SCAN": "under 1e-24", "HISS": "under 1e-24"}, "in_HSE06": {"coupling_eV_per_u½Å": 0.01, "coupling_taken_at": "Ag_Hf(-1)", "Sommerfeld_factor_at_300_K": 1.0}}, "hole_capture": {"reaction": "Ag_Hf(-1) + h⁺ → Ag_Hf(0)", "centre": "attractive", "energy_released_eV": {"HSE06": 1.16, "DD-r²SCAN": 1.51, "HISS": 1.59, "r²SCAN": 0.61}, "barrier_rests_on_an_extended_curve_in": "DD-r²SCAN and HISS", "barrier_on_the_curves_eV": {"HSE06": 0.02, "HISS": 0.07, "r²SCAN": 0.0}, "Marcus's_barrier_eV": {"HSE06": 0.0, "DD-r²SCAN": 0.03, "HISS": 0.02, "r²SCAN": 0.01}, "emitted_light_eV": {"HSE06": 0.22, "DD-r²SCAN": 0.52, "HISS": 0.46}, "absorbed_light_that_frees_the_carrier_eV": {"HSE06": 2.51, "DD-r²SCAN": 2.84, "HISS": 3.04, "r²SCAN": 1.43}, "doubts_on_the_cross_section": "A value over 1.7e-14 cm² passes what s-wave scattering allows at 300 K, so it only shows that the capture is very fast.", "direct_multiphonon_cross_section_at_300_K_cm²": {"HSE06": 2.7e-13, "DD-r²SCAN": 4e-14, "HISS": 8.5e-14}, "its_range_among_the_hybrids_in_decades": 0.8, "in_HSE06": {"coupling_eV_per_u½Å": 0.045, "coupling_taken_at": "Ag_Hf(0)", "Sommerfeld_factor_at_300_K": 9.0, "coefficient_at_300_K_cm³_per_s": 2e-06, "cross_section_cm²": {"150 K": 5e-13, "450 K": 1.9e-13}, "its_activation_energy_near_300_K_eV": -0.02}}, "agreement_between_methods": {"the_level_lies": {"in the gap's lower half": "HSE06, DD-r²SCAN, HISS and r²SCAN"}, "the_lower_barrier_on_the_curves_is": {"the hole's": "HSE06, DD-r²SCAN, HISS and r²SCAN"}, "the_electron's_capture_is": {"inverted": "HSE06, DD-r²SCAN, HISS and r²SCAN"}, "the_hole's_capture_is": {"inverted": "HSE06, DD-r²SCAN and HISS", "not inverted": "r²SCAN"}, "range_of_λ_among_the_hybrids_as_percent_of_its_mean": 12}, "atoms_in_HSE06": {"orbital_that_takes_the_carrier": "By Löwdin's projections at x = 0.5 and one k-point, which can make like atoms differ, it has 47% on O5 (mostly p), 24% on O9 (mostly p) and 8% on Ag1 (mostly d), and 4% on the half of the atoms that is furthest from the defect.", "bonds_and_near_distances_that_change_most_Å_from_0_to_-1": ["O5–O9 2.20 → 2.54", "O5–Hf1 2.693 → 2.868", "Zr2–O5 2.091 → 1.952", "Zr1–O8 2.212 → 2.313", "O5–Ag1 2.525 → 2.427", "Zr2–O10 2.116 → 2.197", "Zr1–O5 2.103 → 2.030"], "columns": "atom | place at x = 0, in Å from the defect's middle | move to x = 1, in Å | moments at x = 0 and 1, in μB | Bader charges likewise", "nearest_atoms": ["Ag1 | 0.00 0.00 0.00 | -0.01 0.01 -0.02 | 0.05 0.00 | 1.29 1.29", "O1 | -0.97 -1.51 -0.86 | -0.01 0.00 -0.02 | 0.00 0.00 | -1.16 -1.17", "O2 | 1.60 -0.83 -0.87 | 0.01 0.00 -0.02 | 0.00 0.00 | -1.18 -1.19", "O3 | 1.14 1.38 1.01 | -0.01 0.02 0.00 | 0.01 0.00 | -1.22 -1.23", "O4 | -1.46 1.06 1.00 | -0.02 0.01 -0.01 | 0.01 0.00 | -1.21 -1.23", "O5 | 0.45 -0.78 2.36 | 0.00 -0.07 -0.16 | 0.54 0.00 | -1.00 -1.31", "O6 | 1.14 1.71 -1.59 | 0.02 0.00 -0.01 | 0.00 0.00 | -1.35 -1.35", "O7 | -1.81 1.30 -1.58 | -0.01 -0.01 0.00 | 0.00 0.00 | -1.33 -1.33", "Zr1 | 2.31 0.19 2.37 | -0.09 -0.08 0.04 | 0.00 0.00 | 2.73 2.73", "Zr2 | -0.49 -2.64 2.46 | 0.04 0.08 -0.02 | 0.01 0.00 | 2.73 2.71", "O8 | 3.81 1.16 1.07 | -0.02 -0.01 0.00 | 0.00 0.00 | -1.39 -1.39", "O9 | 1.67 -0.85 4.18 | 0.09 0.08 0.20 | 0.33 0.00 | -1.18 -1.37", "Hf1 | -0.10 0.15 4.83 | 0.04 -0.02 0.02 | 0.00 0.00 | 2.79 2.78", "O10 | -1.69 -3.92 3.65 | 0.00 0.01 0.00 | 0.00 0.00 | -1.38 -1.39"]}, "curves_in_HSE06": {"columns": "x | Q in u½Å | the cell's energy in eV above its own minimum, of Ag_Hf(0) | of Ag_Hf(-1). Brackets mark a point that the curve leaves out, as one charge's electrons are changing their state there or before it, and a dash one that wasn't obtained.", "points": ["-1.59 | -3.81 | (2.172) | –", "-1.20 | -2.89 | 1.422 | –", "-0.82 | -1.96 | 0.622 | (3.338)", "-0.43 | -1.03 | 0.160 | 2.182", "0.00 | 0.00 | 0.000 | 1.070", "0.25 | 0.60 | 0.049 | 0.596", "0.50 | 1.20 | 0.187 | 0.262", "0.75 | 1.80 | 0.397 | 0.065", "1.00 | 2.40 | 0.655 | 0.000", "1.37 | 3.28 | 1.063 | 0.136", "1.77 | 4.25 | (1.610) | 0.594", "2.19 | 5.25 | – | 1.393", "2.63 | 6.32 | – | 2.590"]}, "host_crystal": {"primitive_cell_Å": ["0.0000 5.0511 0.0000", "-0.0077 0.0000 5.0781", "5.2654 0.0000 -0.0080"], "supercell_matrix": [[-2, 1, -1], [1, -2, -1], [-1, -2, 1]], "nearest_image_Å": 12.5, "means_over_directions_in_r²SCAN": {"optical_permittivity": 4.88, "static_permittivity": 23.6, "mean_longitudinal_optical_phonon_meV": 83}, "masses_of_one_band_and_valley_in_HSE06": {"electron": {"density_of_states": 1.8, "harmonic_mean": 1.8}, "hole": {"density_of_states": 2.5, "harmonic_mean": 1.7}}}, "notes_on_the_results": {"notes_with_values_in_HSE06_unless_they_name_another_method": ["In r²SCAN an atom ended over 0.25 Å from its start, so the values are for another structure than HSE06's."]}, "run_times": ["HSE06 relaxation and search for lower electronic states in our DFT code, 3 runs (144 atoms): 27 to 30 s each on one H100.", "HSE06 in our DFT code: both charges' relaxations, the points of both curves, and the searches for lower electronic states (144 atoms): 243 s on one H100.", "HSE06 relaxation of the perfect supercell, and band edges in the primitive cell, in our DFT code (144 atoms): 24 s on one H200.", "HSE06 electron–phonon couplings with the band edges in our DFT code (144 atoms): 138 s on one H100.", "DD-r²SCAN in our DFT code: both charges' relaxations, the points of both curves, and the searches for lower electronic states (144 atoms): 324 s on one H100.", "DD-r²SCAN relaxation of the perfect supercell, and band edges in the primitive cell, in our DFT code (144 atoms): 24 s on one H200.", "HISS in our DFT code: both charges' relaxations, the points of both curves, and the searches for lower electronic states (144 atoms): 354 s on one H100.", "HISS relaxation of the perfect supercell, and band edges in the primitive cell, in our DFT code (144 atoms): 34 s on one H200.", "r²SCAN in our DFT code: both charges' relaxations, the points of both curves, and the searches for lower electronic states (144 atoms): 775 s on 32 vCPUs (AMD EPYC).", "r²SCAN relaxation of the perfect supercell, and band edges in the primitive cell, in our DFT code (144 atoms): 17 s on 32 vCPUs (AMD EPYC)."]}